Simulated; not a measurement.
{"material": "Re(0001) on Ga-ended Ti₂GaC(0001) (211 MAX structure)", "family": "metal films on conducting carbides and nitrides", "design": {"metal": "Re(0001)", "substrate": "Ti2GaC(0001):Ga"}, "interface": "Re(0001) on Ga-ended Ti₂GaC(0001) (211 MAX structure)", "metal_structure": "hcp", "model": "A clean film on a clean face, at 0 K. It is strained to a common cell with at least six of its atoms to a layer, and never to a smaller one or a multiple of that, even where the two lattices match, so it usually meets the face at many different sites. The work of adhesion is the work to part them, or twice the metal's surface energy if that is less. The contact angle follows from it by the Young–Dupré equation.", "method": "r²SCAN+rVV10 with PAW at 450 eV, in the DFT code. The learned potential PET-MAD searched for the face's reconstruction and the film's placing, and DFT relaxed the lowest that it found, with the ceramic's lower half held and the film's outer layers rigid. There is no dipole correction. Each material's crystal and surface energy, and an insulator's band edges, were calculated once beforehand, and aren't among this design's timed runs.", "check_against_measurements": {"summary": "The work of adhesion was compared with published wetting, mostly read at second hand (Samsonov 1980, Xiao 1996, Nicholas 1998, Frage 2002, and others). Nearly all is of liquid drops, whose works were divided by 0.78, the median ratio of the liquids' measured tensions to the calculated surface energies. Only six pairs on these crystals were scored, too few for a verdict. Changes between Ag, Cu, Co and Ni on TiN were 0.89 J/m² off, against 1.68 for predicting none. The one change of substrate was 2.7 J/m² off, against a single doubtful angle for Co on ZrN, so the least change is supported only for a change of metal. On TiN and TiC, Ag, Cu, Co and Sn came out 0.5 to 1.2 J/m² too high. Pairs that reacted in the laboratory or were disputed were left out, though some are allowed here, such as Co on TiC. The angle was not scored, and the height is unchecked. Those six are all on the rock salt structure. Two that were found later, Cu on Mo₂C and Ag on Ti₂SnC, were missed by 0.1 and 0.2 J/m². The second was calculated to wet fully, so its value is just twice silver's surface energy. The other structures are unchecked, as are films of Sb, Bi and compounds.", "properties": {"work of adhesion": {"bar": "missed, with an error in a change of 1.30 J/m² where at most 0.45 was allowed, on 4 independent changes where 8 were needed", "least_change_taken_as_resolved": "1.5 J/m²"}}}, "warnings": ["This face's ending names its highest atoms, or an ionic crystal's highest cation, which needn't make up its whole outer plane."], "work_of_adhesion_J_per_m2": 4.03, "work_to_part_J_per_m2": 4.03, "work_to_part_before_sides_relax_J_per_m2": 4.19, "work_to_part_by_PET_MAD_J_per_m2": 3.89, "given_back_as_sides_relax_J_per_m2": {"film": 0.03, "ceramic": 0.12}, "contact_angle_degrees": 75, "metal_surface_energy_J_per_m2": 3.21, "ceramic_surface_energy_mean_of_both_faces_J_per_m2": 2.48, "first_layer_above_highest_ceramic_atom_angstrom": 2.18, "first_layer_to_nearest_ceramic_atom": {"Re–Ti": {"least_angstrom": 4.44, "mean_angstrom": 4.54, "film_atoms": 9, "film_atoms_near_the_least": 9, "near_means_within_angstrom": 0.35}, "Re–C": {"least_angstrom": 5.57, "mean_angstrom": 5.69, "film_atoms": 9, "film_atoms_near_the_least": 9, "near_means_within_angstrom": 0.35}, "Re–Ga": {"least_angstrom": 2.63, "mean_angstrom": 2.66, "film_atoms": 9, "film_atoms_near_the_least": 9, "near_means_within_angstrom": 0.35}}, "in_the_top_angstrom_of_a_cell_of_the_bare_face": "1 Ga", "area_angstrom2": 56.8, "film_principal_strains": [-0.0192, -0.0192], "angle_as_laid_between_film_shortest_in_plane_bond_and_face_shortest_repeat_degrees": 19.1, "k_mesh": [4, 4, 1], "crystals": ["Ti₂GaC is indexed in P63/mmc, with a = 3.061 Å, c = 13.313 Å, as DFT relaxed it. It started from the Materials Project's entry mp-12537, which PET-MAD relaxed first."], "structure_relaxed_by_PET_MAD": {"cell_angstrom": [[-7.653, 2.651, 0.0], [1.531, -7.953, 0.0], [0.0, 0.0, 31.084]], "elements": ["Ti", "Ti", "Ti", "Ti", "Ti", "Ti", "Ti", "C", "C", "C", "C", "C", "C", "C", "Ti", "Ti", "Ti", "Ti", "Ti", "Ti", "Ti", "Ga", "Ga", "Ga", "Ga", "Ga", "Ga", "Ga", "Ti", "Ti", "Ti", "Ti", "Ti", "Ti", "Ti", "C", "C", "C", "C", "C", "C", "C", "Ti", "Ti", "Ti", "Ti", "Ti", "Ti", "Ti", "Ga", "Ga", "Ga", "Ga", "Ga", "Ga", "Ga", "Re", "Re", "Re", "Re", "Re", "Re", "Re", "Re", "Re", "Re", "Re", "Re", "Re", "Re", "Re", "Re", "Re", "Re", "Re", "Re", "Re", "Re", "Re", "Re", "Re", "Re", "Re", "Re", "Re", "Re", "Re", "Re", "Re", "Re", "Re", "Re"], "positions_angstrom": [[-1.531, -4.419, 5.5], [-3.062, -1.768, 5.5], [-4.592, 0.883, 5.5], [-6.123, -1.768, 5.5], [-0.001, -1.768, 5.5], [-0.001, -7.07, 5.5], [-4.592, -4.419, 5.5], [-3.062, -5.303, 6.615], [-4.593, -2.652, 6.615], [-6.124, -0.0, 6.615], [-0.001, -5.303, 6.615], [-1.532, -2.652, 6.615], [-3.062, -0.0, 6.615], [-0.001, -0.0, 6.615], [-3.062, -3.535, 7.781], [-4.593, -0.884, 7.781], [-6.124, 1.767, 7.781], [-0.001, -3.535, 7.781], [-1.532, -0.884, 7.781], [-1.532, -6.186, 7.781], [-6.124, -3.535, 7.781], [-1.531, -4.418, 9.956], [-3.061, -1.767, 9.956], [-4.592, 0.884, 9.956], [-6.122, -1.767, 9.956], [0.0, -1.767, 9.956], [0.0, -7.07, 9.956], [-4.592, -4.418, 9.956], [-3.05, -3.519, 12.134], [-4.584, -0.877, 12.146], [-6.141, 1.77, 12.134], [-0.009, -3.53, 12.146], [-1.53, -0.883, 12.169], [-1.523, -6.203, 12.134], [-6.12, -3.544, 12.146], [-3.061, -5.303, 13.247], [-4.579, -2.639, 13.268], [-6.14, 0.005, 13.268], [0.004, -5.321, 13.267], [-1.531, -2.647, 13.318], [-3.056, -0.003, 13.318], [-7.656, 2.648, 13.318], [-1.531, -4.464, 14.393], [-3.063, -1.77, 14.479], [-4.634, 0.907, 14.394], [-6.124, -1.767, 14.41], [0.003, -1.765, 14.481], [-0.003, -7.064, 14.479], [-4.55, -4.393, 14.396], [-2.712, -3.572, 16.632], [-5.305, -0.414, 16.645], [-6.289, 2.09, 16.64], [-0.055, -4.37, 16.644], [-1.524, -0.879, 16.686], [-1.72, -6.49, 16.635], [-5.365, -3.145, 16.645], [-8.175, -7.65, 18.877], [-9.191, -2.329, 18.824], [-5.593, -8.521, 18.917], [-8.659, -5.027, 18.882], [-6.681, -3.252, 18.909], [-10.702, -6.825, 18.912], [-6.144, -5.922, 18.884], [-11.774, -1.507, 18.821], [-11.193, -4.153, 18.824], [-10.222, -1.193, 21.063], [-9.698, -3.832, 21.066], [-7.666, -2.065, 21.067], [-9.189, -6.496, 21.082], [-7.154, -4.728, 21.083], [-12.769, -0.318, 21.064], [-6.641, -7.374, 21.084], [-12.245, -2.966, 21.064], [-11.729, -5.61, 21.068], [-8.169, -7.674, 23.359], [-9.189, -2.371, 23.359], [-5.618, -8.557, 23.359], [-8.679, -5.022, 23.359], [-6.638, -3.255, 23.359], [-10.72, -6.79, 23.359], [-6.128, -5.906, 23.359], [-11.74, -1.488, 23.359], [-11.23, -4.139, 23.359], [-10.209, -1.193, 25.584], [-9.699, -3.844, 25.584], [-7.658, -2.077, 25.584], [-9.189, -6.495, 25.584], [-7.148, -4.728, 25.584], [-12.76, -0.309, 25.584], [-6.638, -7.379, 25.584], [-12.25, -2.96, 25.584], [-11.74, -5.612, 25.584]]}, "structure_relaxed_by_DFT": {"cell_angstrom": [[-7.653, 2.651, 0.0], [1.531, -7.953, 0.0], [0.0, 0.0, 31.084]], "elements": ["Ti", "Ti", "Ti", "Ti", "Ti", "Ti", "Ti", "C", "C", "C", "C", "C", "C", "C", "Ti", "Ti", "Ti", "Ti", "Ti", "Ti", "Ti", "Ga", "Ga", "Ga", "Ga", "Ga", "Ga", "Ga", "Ti", "Ti", "Ti", "Ti", "Ti", "Ti", "Ti", "C", "C", "C", "C", "C", "C", "C", "Ti", "Ti", "Ti", "Ti", "Ti", "Ti", "Ti", "Ga", "Ga", "Ga", "Ga", "Ga", "Ga", "Ga", "Re", "Re", "Re", "Re", "Re", "Re", "Re", "Re", "Re", "Re", "Re", "Re", "Re", "Re", "Re", "Re", "Re", "Re", "Re", "Re", "Re", "Re", "Re", "Re", "Re", "Re", "Re", "Re", "Re", "Re", "Re", "Re", "Re", "Re", "Re", "Re"], "positions_angstrom": [[-1.531, -4.419, 5.5], [-3.062, -1.768, 5.5], [-4.592, 0.883, 5.5], [-6.123, -1.768, 5.5], [-0.001, -1.768, 5.5], [-0.001, -7.07, 5.5], [-4.592, -4.419, 5.5], [-3.062, -5.303, 6.615], [-4.593, -2.652, 6.615], [-6.124, -0.0, 6.615], [-0.001, -5.303, 6.615], [-1.532, -2.652, 6.615], [-3.062, -0.0, 6.615], [-0.001, -0.0, 6.615], [-3.062, -3.535, 7.781], [-4.593, -0.884, 7.781], [-6.124, 1.767, 7.781], [-0.001, -3.535, 7.781], [-1.532, -0.884, 7.781], [-1.532, -6.186, 7.781], [-6.124, -3.535, 7.781], [-1.531, -4.418, 9.956], [-3.061, -1.767, 9.956], [-4.592, 0.884, 9.956], [-6.122, -1.767, 9.956], [0.0, -1.767, 9.956], [0.0, -7.07, 9.956], [-4.592, -4.418, 9.956], [-3.049, -3.518, 12.131], [-4.583, -0.877, 12.149], [-6.146, 1.768, 12.131], [-0.013, -3.532, 12.149], [-1.532, -0.886, 12.181], [-1.523, -6.208, 12.131], [-6.121, -3.549, 12.148], [-3.062, -5.304, 13.23], [-4.58, -2.641, 13.26], [-6.14, 0.005, 13.26], [0.002, -5.321, 13.259], [-1.537, -2.649, 13.324], [-3.057, 0.001, 13.323], [-7.655, 2.644, 13.322], [-1.54, -4.471, 14.388], [-3.078, -1.774, 14.485], [-4.633, 0.916, 14.389], [-6.124, -1.768, 14.398], [0.01, -1.778, 14.486], [0.002, -7.056, 14.483], [-4.545, -4.402, 14.388], [-2.708, -3.586, 16.6], [-5.32, -0.401, 16.6], [-6.264, 2.097, 16.602], [-0.059, -4.404, 16.598], [-1.527, -0.88, 16.667], [-1.74, -6.478, 16.601], [-5.337, -3.14, 16.598], [-8.175, -7.644, 18.861], [-9.192, -2.322, 18.806], [-5.598, -8.518, 18.867], [-8.653, -5.017, 18.865], [-6.669, -3.249, 18.865], [-10.697, -6.811, 18.867], [-6.138, -5.917, 18.867], [-11.77, -1.506, 18.804], [-11.188, -4.145, 18.805], [-10.218, -1.187, 20.976], [-9.692, -3.825, 20.978], [-7.659, -2.062, 20.979], [-9.186, -6.486, 21.0], [-7.145, -4.72, 20.999], [-12.763, -0.308, 20.979], [-6.636, -7.372, 21.0], [-12.239, -2.961, 20.977], [-11.729, -5.604, 20.982], [-8.164, -7.668, 23.31], [-9.185, -2.366, 23.31], [-5.613, -8.552, 23.31], [-8.675, -5.017, 23.31], [-6.634, -3.25, 23.31], [-10.715, -6.784, 23.31], [-6.124, -5.901, 23.31], [-11.736, -1.482, 23.31], [-11.226, -4.133, 23.31], [-10.205, -1.188, 25.534], [-9.695, -3.839, 25.534], [-7.654, -2.071, 25.534], [-9.185, -6.49, 25.534], [-7.144, -4.722, 25.534], [-12.756, -0.304, 25.534], [-6.634, -7.373, 25.534], [-12.246, -2.955, 25.534], [-11.736, -5.606, 25.534]]}, "run_times": ["search of a film's placings with PET-MAD (92 atoms): 75 s on 16 vCPUs (AMD EPYC).", "r²SCAN+rVV10 relaxation of a slab, 5 runs (36 to 92 atoms): 60 to 706 s each on 16 vCPUs (AMD EPYC, Intel Xeon)."]}